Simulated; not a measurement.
{"property": "XPS core-level shifts at a defect", "host": "zinc-blende GaAs", "formula": "GaAs", "space_group": "F-43m", "defect": "As on a site of Ga next to Mg on a site of Ga", "symbol": "As_Ga–Mg_Ga(-1)", "charge": -1, "series": ["Core-level shifts of Mg in zinc-blende GaAs", "Core-level shifts of the host's atoms around a guest on a site of Ga next to As on a site of Ga in zinc-blende GaAs"], "method": "Every value is calculated by DFT, and not measured, in the plane-wave PAW program VASP 6.6.1. The cell has 216 sites, on a lattice from r²SCAN in our DFT code, with one mean-value k-point, a cutoff of 410 eV, a finer grid for the density than usual and the PAW files As_GW, Ga_GW and Mg_GW. The start is the lowest state of this charge in an earlier search of many sites, shapes and spins, in r²SCAN and HSE06. Its relaxation is in the meta-GGA r²SCAN, as a closed shell. That state's bonds, charges and core levels are used to choose at most three atoms, within 5.5 Å of the defect. On that structure, r²SCAN, the screened hybrid HSE06 and the GGA PBEsol give each one's binding energy as the difference of two total energies (ΔSCF), without and with a whole core hole. Its electron leaves the cell, the valence electrons relax, and the atoms and the other core electrons are held. The hole has no spin, and there is no spin–orbit coupling. Such an energy holds a constant of the PAW file, so only its shift is given, from a reference in the same supercell. Our own code aligns each cell with the perfect one by its far atoms' core levels, and takes out the potential of a charged defect's images, as Kumagai and Oba's point charges (Phys. Rev. B 89, 195205) in the crystal's calculated static permittivity. Bader charges are from critic2, with the smooth valence density summed in the whole density's basins, so they can differ from all-electron ones. The warm-ups start from neutral atoms' density, which in a charged cell draws a harmless warning from VASP's mixer (BRMIX).", "definitions": "A positive shift is to a higher binding energy. It's that between two peaks of one sample, with one Fermi level, in the limit of few defects. A defect that moves the Fermi level also moves all the peaks together, which isn't counted. A charged defect's own potential is counted, with no screening by free carriers or by a nearby defect of the other sign. The initial-state part is from the Kohn–Sham core level in the ground state, and the screening part is the rest, which is negative where the electrons screen the hole better than at the reference. The final state is the one that an SCF with a closed shell reached, and there are no satellites, widths or intensities. Few atoms lie beside a dilute defect, so a shift doesn't show that its peak could be seen. A small v is a vacancy.", "lab_check": "This method missed its lab check, whose mark was a mean miss of 25%. On 36 shifts of a host's atom with one or two known bonds changed, r²SCAN's mean miss was 0.63 eV, or 56% of the measured shifts' mean size (59% in HSE06 and 52% in PBEsol). Of the 34 that were measured at 0.3 eV or more, it gave 33 the right sign and 1 almost no shift, but it gave the smaller shift of Si–H in silicon the wrong sign. All are lines of O, C, Si, Ge or As, so no metal's line was checked, and none was measured at a lone defect in a bulk crystal. They are of the same bond at a surface, at an interface or in a film, where its strain, screening and charge differ. Our shift was too large in 13 of the 14 where our defect was charged (mostly O–H), and too small in 15 of the 22 where it was neutral. On 6 shifts between two forms of a guest, mostly in heavily doped or implanted samples, r²SCAN's mean miss was 2.55 eV (89%), with every sign right. Most of that miss is from two shifts in SiO₂ between forms of opposite charge, which it made about 2.5 times too large.", "known_error": "In our tests in r²SCAN, a cell about twice as large moved 35 shifts at 16 charged defects by a mean 0.02 eV (1.5% of their mean size) and at most 0.08, and 12 shifts at 6 neutral ones by a mean 0.04 eV (6%) and at most 0.15, at a deep defect in silicon. A cutoff of 600 eV with harder PAW files for the light elements moved 20 shifts by a mean 0.01 eV (0.7%). Like atoms' core levels in the perfect cells differ by up to 0.04 eV, and mostly by under 0.01, so a shift of under 0.1 eV means little. Searching 61 defects again, with three times the random moves, found a lower state at 7 of their 183 stable charges (4%).", "notes": ["With one k-point, atoms that should be alike beside a deep defect in silicon can differ in their places and shifts, and the most shifted of them is the one given. This host's narrow gap probably gives it the same error.", "In our test on one pair of gas molecules, the frozen core of this PAW file for Mg made the Mg 2p shift 13% larger than all-electron ΔSCF's in PySCF.", "This PAW file for As freezes the shallow 3d shell that holds the hole, which can put its shifts off, above all beside O or F. "], "lines": [{"line": "Mg 2p", "atom": "Mg2", "which": "the defect's own Mg", "neighbours_in_r²SCAN": "4 As at 2.53 to 2.55 Å", "Bader_charge_in_r²SCAN_e": 1.53, "against": "the line of Mg_Ga(-1) in the same crystal", "shift_eV": {"r²SCAN": 0.12, "HSE06": 0.12, "PBEsol": 0.12}, "agreement_between_methods": "The three methods agree on the sign. They span 0.00 eV, or 0% of their mean size.", "parts_in_r²SCAN_eV": {"initial_state": 0.13, "screening": -0.01}, "alignment_and_images_included_in_r²SCAN_eV": 0.02, "reference_sites_in_r²SCAN": [{"neighbours": "4 As at 2.54 Å", "Bader_charge_e": 1.53}]}, {"line": "As 3d", "atom": "As1", "which": "part of the defect itself, on no site of As's own or sharing one", "neighbours_in_r²SCAN": "4 As at 2.50 to 2.62 Å", "Bader_charge_in_r²SCAN_e": 0.22, "against": "the line of As in the perfect crystal", "note": "With the hole the far atoms feel only part of the charge that they do of a hole in the perfect crystal (58% in PBEsol). So some charge may have fallen towards that hole, or another final state may lie close by, and this shift is less sure.", "shift_eV": {"r²SCAN": 0.53, "HSE06": 0.59, "PBEsol": 0.45}, "agreement_between_methods": "The three methods agree on the sign. They span 0.14 eV, or 27% of their mean size.", "parts_in_r²SCAN_eV": {"initial_state": 0.66, "screening": -0.13}, "alignment_and_images_included_in_r²SCAN_eV": -0.16, "reference_sites_in_r²SCAN": [{"neighbours": "4 Ga at 2.45 Å", "Bader_charge_e": -0.67}]}, {"line": "As 3d", "atom": "As5", "which": "of the As at and around the defect, the one with the largest initial-state shift, which is on or near a site of its own, 2.5 Å from the nearest part of the defect", "neighbours_in_r²SCAN": "3 Ga at 2.41 to 2.42 Å and 1 Mg at 2.53 Å", "Bader_charge_in_r²SCAN_e": -0.94, "against": "the line of As in the perfect crystal", "shift_eV": {"r²SCAN": -0.63, "HSE06": -0.64, "PBEsol": -0.58}, "agreement_between_methods": "The three methods agree on the sign. They span 0.06 eV, or 10% of their mean size.", "parts_in_r²SCAN_eV": {"initial_state": -0.72, "screening": 0.09}, "alignment_and_images_included_in_r²SCAN_eV": -0.16, "reference_sites_in_r²SCAN": [{"neighbours": "4 Ga at 2.45 Å", "Bader_charge_e": -0.67}]}], "structure_in_r²SCAN": {"shape": "One As lies on a 4-fold site of Ga, with 4 As at 2.50 to 2.62 Å. One Mg lies on a 4-fold site of Ga, with 4 As at 2.53 to 2.55 Å. Those two atoms are 4.09 Å apart.", "largest_force_eV_per_Å": 0.02, "triplet_above_the_closed_shell_at_this_structure_and_k_point_eV": 0.85, "nearest_and_most_shifted_atoms": {"columns": "atom, x, y and z (Å from the defect's middle), Bader charge (e), and initial-state shift (eV; As 3d, Ga 2p and Mg 2p) from its own site in the perfect crystal, or for one of the defect's own atoms from its reference. The initial-state shifts of Ga are rough here, with the d shell frozen, which has moved them by up to 0.6 eV, or more than their size", "rows": ["As1 1.447 0.008 1.446 +0.22 +0.66", "Mg2 -1.446 -0.008 -1.446 +1.53 +0.13", "As3 0.019 1.487 0.018 -0.77 -0.32", "As4 -2.957 -1.443 -0.007 -0.94 -0.72", "As5 -0.007 -1.442 -2.957 -0.94 -0.72", "As6 -2.911 1.476 -2.911 -0.93 -0.69", "As7 2.873 1.619 2.873 -0.57 -0.15", "As8 2.845 -1.459 -0.220 -0.58 -0.21", "As9 -0.220 -1.459 2.844 -0.58 -0.21", "Ga10 4.204 0.060 4.203 +0.66 -0.13", "Ga11 1.321 -2.798 4.189 +0.66 -0.13", "Ga12 4.189 -2.798 1.322 +0.66 -0.13", "Ga13 1.365 -2.857 -1.565 +0.66 -0.35", "Ga14 -1.565 -2.857 1.365 +0.66 -0.35", "Ga15 -4.327 -2.818 -1.447 +0.67 -0.28", "Ga16 -1.447 -2.818 -4.327 +0.67 -0.28"]}, "references": {"Mg_Ga(-1)": "One Mg lies on a 4-fold site of Ga, with 4 As at 2.54 Å."}, "primitive_cell_Å": ["2.8340 -2.8341 0.0000", "-2.8340 0.0000 -2.8340", "2.8340 2.8341 0.0000"], "supercell_matrix": [[3, 6, 3], [3, 0, 3], [3, 0, -3]], "nearest_image_Å": 17}, "run_times": ["r²SCAN relaxation in VASP, with core levels and a triplet's single point, 2 runs (216 atoms): 1,041 to 1,286 s each on 16 vCPUs (AMD EPYC).", "r²SCAN relaxation of the perfect cell in VASP, with core levels (216 atoms): 655 s on 16 vCPUs (AMD EPYC).", "r²SCAN single point in VASP, and its Bader charges in critic2, 3 runs (216 atoms): 841 to 1,011 s each on 16 vCPUs (AMD EPYC, Intel Xeon).", "r²SCAN single points without a core hole and with each, in VASP, from a semilocal warm-up, 3 runs (216 atoms): 1,392 to 1,420 s each on 16 vCPUs (AMD EPYC, Intel Xeon).", "HSE06 single point without a core hole, in VASP, from a semilocal warm-up, 3 runs (216 atoms): 1,531 to 2,535 s each on 16 vCPUs (AMD EPYC).", "HSE06 single point with a core hole, in VASP, from a semilocal warm-up, 5 runs (216 atoms): 1,854 to 3,013 s each on 16 vCPUs (AMD EPYC, Intel Xeon).", "PBEsol single points without a core hole and with each, in VASP, from a semilocal warm-up, 3 runs (216 atoms): 564 to 705 s each on 16 vCPUs (AMD EPYC, Intel Xeon).", "PBEsol single point without a core hole, in VASP, from a semilocal warm-up (216 atoms): 140 s on 16 vCPUs (Intel Xeon)."]}